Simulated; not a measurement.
{"formula": "V2Ni5Ir2", "space_group": "P-1", "property": "optical response and colour of a metal", "method": {"name": "r²SCAN", "program": "dft", "known_error": "In our tests on 21 metals, its reflectance near 633 nm missed the measured one by 4 percentage points in the median, but by 19 to 28 in copper, TiN and AuAl₂, and in an earlier test by 38 in VN."}, "notes": ["The spectrum is that of independent particles, without local fields or spin–orbit coupling. The free electrons' damping isn't calculated, but taken as 0.1 eV. The transitions between bands are smeared by 0.1 eV, and their lifetimes, which would smooth peaks and dips, are left out.", "A reflectance is a flat surface's at normal incidence, and the colour is that of its mirror reflection in daylight. They and ε are means over polarisations. The film is free-standing and has that mean ε, and the sunlight is AM1.5G. The sphere is far smaller than the wavelength, and a value for a range is a mean over photon energy.", "The lowest plasmon is taken as the first energy at which ε₁ rises through zero with an ε₂ under 2, or under 5 if that zero is sharp. The strongest peak of energy loss can lie far higher. Over 8 eV ε₁ often grazes zero, so the plasmon can be many eV wide, and another zero could have counted. Its energy hasn't been tested against measurement."], "structure": {"cell": {"a": 4.437, "b": 4.445, "c": 5.693, "alpha": 75.53, "beta": 83.08, "gamma": 81.12}, "sites": [["V", "2i", 0.1212, 0.5628, 0.7595], ["Ni", "1a", 0, 0, 0], ["Ni", "2i", 0.2277, 0.1029, 0.5565], ["Ni", "2i", 0.4327, 0.2175, 0.1098], ["Ir", "2i", 0.3189, 0.6709, 0.3223]], "relaxed_in": "r²SCAN", "starting_structure": "a calculated one from the Alexandria database"}, "values": {"unscreened_plasma_energy_of_free_electrons_eV": 2.9, "least_unscreened_plasma_energy_over_polarisations_eV": 2.49, "polarisation_of_plasmon_and_onset": "in the direction in which the crystal conducts best", "lowest_plasmon_eV": 23.24, "interband_onset_eV": null, "reflectance_percent": {"450 nm": 68, "550 nm": 67, "633 nm": 66, "650 nm": 65}, "permittivity_at_633_nm": {"ε1": -0.96, "ε2": 42}, "interband_ε2": {"0.5 eV": 137, "0.75 eV": 85, "1 eV": 63, "1.25 eV": 49, "1.5 eV": 44, "2 eV": 42, "3 eV": 22, "5 eV": 6.9}, "plasmonic_quality_−ε1/ε2_at_633_nm": 0.02, "colour_CIELAB": {"L*": 86, "a*": -1, "b*": -1, "C*": 1}, "sunlight_absorbed_by_an_opaque_piece_percent": 32, "daylight_through_a_10_nm_film_percent": 9, "width_of_hyperbolic_range_eV": 0.0, "absorption_of_a_small_sphere_in_water_um2_per_um3": {"400 to 700 nm": 7.9, "700 to 1350 nm": 3.0}, "mean_interband_ε2_from_800_to_2500_nm": 70}, "ground_state": {"method": "r²SCAN", "program": "dft", "energy_above_hull_meV_per_atom": 83, "magnetic_order": "none"}, "notes_on_the_results": {"notes": ["The free electrons' plasma energy is 2.90 eV (3.2 at 29° from a, 2.9 at 41° from c and 2.5 at 33° from b). The plasmon is given for light polarised in the direction in which the crystal conducts best. That polarisation's ε₁ first rises through zero at 1.43 eV, but with an ε₂ of 37 that is too damped to count as a plasmon. The lowest zero that is sharp, or has little loss, is the plasmon at 23.24 eV.", "For light polarised in the direction in which the crystal conducts best, the ε₂ of the transitions between bands is already over 1 at 0.3 eV, the lowest energy that is looked at, so no onset is given. A clear window, in which it stays under 1 just above the plasmon, is looked for only where the plasmon lies under 5 eV.", "At 633 nm, by axis, ε is −9.4 + 44i at 52° from b, −2.6 + 36i at 38° from b and 9.1 + 47i at 20° from a. Depending on the polarisation, the reflectance runs from 64 to 69%, a contrast of 5 points.", "The absorption of a small sphere of it in water has no strong, clear peak between 0.5 and 5 eV, but rises to 71 μm² per μm³ by 5 eV. The sphere's plasmon needs ε₁ near −3.5 and a small ε₂.", "From 0.3 eV, the lowest energy that is looked at, to 2.17 eV, ε₁ is negative for one polarisation and positive for another. But to count as hyperbolic it has to be larger in size than ε₂ in both, and no such range is 0.05 eV wide. Within that stretch it comes nearest at 1.56 eV, where ε is −11 + 42i at 27° from c and 12 + 40i at 20° from a."]}, "run_times": {"this_property": ["r²SCAN single point with independent-particle optics (9 atoms, 600 k-points, 300-point k-mesh for the optics, 157 bands, k·p interpolation between the k-points): 1.7 min on 16 vCPUs (Intel Xeon)."]}}